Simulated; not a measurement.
{"formula": "ScTa3Ru4", "space_group": "Pmmm", "property": "orbital make-up of the electronic states", "method": {"name": "r²SCAN, with Löwdin's projections of the states", "program": "our DFT code", "known_error": "In our tests on 61 crystals, our DFT code and VASP agreed within 0.05 eV on a centre and 1 point on a share nine times in ten, but another choice of orbitals often changes a share by 10 to 60% of itself, and typically moves a centre by 0.1 eV, or by 0.3 for an early metal's d and 0.7 for a metal's p."}, "notes": ["Our DFT code projects the states on free atoms' orbitals, made orthogonal by Löwdin's method, and our own script averages over energy, so counts and shares are approximate.", "A shell's centre is the mean energy of the middle 80% of its filled states, over all its element's atoms, and its marks are the means around their 10% and 90% points. Its count includes its share of the bonds, so a formally empty shell has one too.", "Energies are from the Fermi level, and states are counted down to −12 eV, or −17 for Sc 3d and Ta 5d. A shell may have gaps between its marks, so its centre is a mean and needn't be a level. Weight in a distant band can pull a mark far out, and the centre too.", "Densities of states are of both spins, and are converged to about 5%, except beside narrow peaks and in dips. Those at the Fermi level are averaged over about 0.1 eV, so beside a steep edge they take in its tail.", "The rest of the states lies in shells that aren't named, such as most elements' outer s, or in no orbital, as between the atoms. Most metals' empty p shells aren't projected on, so their neighbours' counts and shares take in part of that weight.", "The d shell of Sc is wide enough to take in part of the neighbours' states, so its weight in the filled states and at the Fermi level can be too high.", "These states are calculated without spin–orbit coupling, which would split Ta 5d.", "The remaining notes are on the crystal's structure and ground state.", "The magnetic orders were compared without spin–orbit coupling, which is strong on Ru, and can change which is lowest."], "caution": "The crystal's structure or ground state is in some doubt; see the notes after the results.", "structure": {"cell": {"a": 3.143, "b": 4.497, "c": 8.954}, "sites": [["Sc", "1a", 0, 0, 0], ["Ta", "1c", 0, 0, 0.5], ["Ta", "2r", 0, 0.5, 0.2487], ["Ru", "1f", 0.5, 0.5, 0], ["Ru", "1h", 0.5, 0.5, 0.5], ["Ru", "2s", 0.5, 0, 0.257]], "relaxed_in": "r²SCAN", "starting_structure": "a calculated one from the Alexandria database"}, "values": {"filled_shells": {"Sc 3d": {"electrons_per_atom": 1.8, "centre_eV": -3.07, "lower_mark_eV": -5.0, "upper_mark_eV": -1.3}, "Ta 5d": {"electrons_per_atom": 3.7, "centre_eV": -3.77, "lower_mark_eV": -5.7, "upper_mark_eV": -1.2}, "Ru 4d": {"electrons_per_atom": 7.3, "centre_eV": -3.56, "lower_mark_eV": -5.4, "upper_mark_eV": -1.9}}, "states_at_the_fermi_level_per_eV_per_atom": 0.77, "mean_states_per_eV_per_atom_in_ranges_from_the_fermi_level": {"−1.5 to 0 eV": 0.29, "−0.3 to 0 eV": 0.47, "0 to 0.3 eV": 1.21, "0 to 1.5 eV": 1.37}, "shares_at_the_fermi_level_percent": {"Ru 4d": 51, "Ta 5d": 40, "Sc 3d": 3, "the rest": 6}, "states_at_the_fermi_level_per_eV_per_atom_of_its_element": {"Sc 3d": 0.21, "Ta 5d": 0.82, "Ru 4d": 0.78}}, "ground_state": {"method": "r²SCAN", "program": "our DFT code", "energy_above_hull_meV_per_atom": 47, "magnetic_order": "ferromagnetic", "kind_of_order_is_decided_in_this_method": false}, "notes_on_the_results": {"notes": ["Within 1.5 eV of the Fermi level the density of states, per eV and atom and averaged over about 0.1 eV, is highest (1.58) at +0.35 eV. Within 1.5 eV of the Fermi level it is lowest (0.23) at −0.85 eV.", "The remaining notes are on the crystal's structure and ground state.", "The magnetic order is undecided, since the lowest states are too close to rank with confidence. DFT often gives a metal weak moments that the real one lacks, so this one's may not be real."]}, "run_times": {"this_property": ["Our DFT code, r²SCAN single point with density of states (8 atoms, 352 k-points, 2,520-point k-mesh for the density of states, spin-polarised): 64 s on 16 vCPUs (AMD EPYC)."]}}